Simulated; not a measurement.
{"formula": "AlSiAs3", "space_group": "Pnma", "property": "relaxed structure and formation energy", "method": {"name": "r²SCAN", "program": "dft", "known_error": "On compounds other than oxides and halides in our tests, it missed measured formation enthalpies by 0.06 eV per atom and volumes by 1.6% on average. Its competing phases and elements may have used any of our builds. Put on one zero, their energies agreed within 0.13 meV per atom in nine of ten, but about one magnetic run in fifty ended in another state."}, "notes": ["A learned potential took the relaxation's first steps, and DFT finished it. No distortion of lower symmetry was looked for, except any that an order of spins or orbitals brings, so the crystal may be unstable against one.", "The hull is built from a list of measured and predicted phases of these elements, in the same method. Most of those were relaxed by a learned potential and then loosely by DFT, which in a few left the potential's cell as it was.", "A label such as As1 counts that element's sites, in the structure's order.", "The formation energy is relative to fcc Al, diamond Si and black As (not its usual form).", "Our list of phases has no other structure of this formula, so none was compared."], "caution": "Some of these results are doubtful; see the notes after them.", "values": {"formation_energy_eV_per_atom": -0.245, "energy_above_hull_meV_per_atom": 74, "cohesive_energy_eV_per_atom": 3.62, "band_gap_eV": 0.2, "gap_is_direct": false, "least_direct_gap_eV": 1.1, "density_g_per_cm3": 4.56, "volume_Å3_per_atom": 20.38, "magnetic_order": "none", "dimensions_of_bonding": 3, "is_polar": false, "nearest_neighbours_Å": {"Si–As": 2.36, "Al–As": 2.53}, "neighbours": {"Al": "6 As (2 at 2.53, 2 at 2.66 and 2 at 2.74 Å) [AlAs₆ octahedron, angles 84 to 96°]", "Si": "4 As (3 at 2.36 and 1 at 2.40 Å) [SiAs₄ tetrahedron, angles 103 to 112°]", "As1": "2 Si at 2.36 and 2.40 Å (110° apart) and 2 Al at 2.74 Å", "As2": "1 Si at 2.36 Å, 1 As at 2.41 Å and 2 Al at 2.53 and 2.66 Å"}, "shortest_distances_of_other_pairs_Å": {"Al–Si": 3.82, "Si–Si": 3.9}, "lowest_mixture_of_other_formulas": [{"formula": "SiAs2", "space_group": "Pbam", "share_of_atoms": 0.6, "formation_energy_eV_per_atom": -0.113, "structure_is_from": "the Materials Project"}, {"formula": "AlAs", "space_group": "F-43m", "share_of_atoms": 0.4, "formation_energy_eV_per_atom": -0.626, "structure_is_from": "the Materials Project"}], "energy_above_that_mixture_meV_per_atom": 74}, "structure": {"cell": {"a": 6.134, "b": 10.359, "c": 6.414}, "sites": [["Al", "4a", 0, 0, 0], ["Si", "4c", 0.0029, 0.25, 0.4375], ["As", "4c", 0.1124, 0.25, 0.0854], ["As", "8d", 0.1178, 0.0614, 0.6128]], "relaxed_in": "r²SCAN", "before_relaxation": {"source": "a calculated one from the Alexandria database", "space_group": "Pnma", "cell": {"a": 6.18, "b": 10.434, "c": 6.471}, "sites": [["Al", "4a", 0, 0, 0], ["Si", "4c", 0.0025, 0.25, 0.4367], ["As", "4c", 0.1102, 0.25, 0.0828], ["As", "8d", 0.1184, 0.0613, 0.6145]]}}, "notes_on_the_results": {"notes": ["With a gap as narrow as this crystal's, r²SCAN can put the wrong valley lowest, as it does in Ge.", "Through its 6 As, Al shares corners with 6 Al (Al–As–Al 117 to 142°) and 8 Si. Through its 4 As, Si shares corners with 8 Al and 2 Si (Si–As–Si 110°).", "The relaxed crystal is itself among the listed phases, one built by analogy.", "No moments survive from a start with parallel spins.", "The band gap is indirect, from a point near k = (0, 0.42, 0) to the zone-boundary point k = (0.5, 0, 0.5). The least direct gap lies at a point near k = (0.15, 0, 0.14). Here k is in the reciprocal axes of the conventional cell.", "In r²SCAN, a gap as narrow as this crystal's is often half the real one, or less."]}, "run_times": {"relaxation_and_ground_state": ["The learned potential PET-MAD, first guess at the structure, which DFT may not use (20 atoms): 14 s on 4 vCPUs (AMD EPYC).", "r²SCAN single point, 2 runs (20 atoms): 21 s (24 k-points, spin-polarised) and 27 s (90 k-points) on 4 vCPUs (AMD EPYC).", "r²SCAN relaxation (20 atoms, 48 k-points, 6 steps): 12 s on 16 vCPUs (Intel Xeon).", "r²SCAN single point with band energies, 3 runs (20 atoms, 75 k-points): from 12 s (bands at 24 k-points) to 21 s (bands at 89 k-points) on 16 vCPUs (AMD EPYC), summing to 46 s.", "Together these used 20 vCPU-minutes."]}}